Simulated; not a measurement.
{"formula": "Y2CoRu", "space_group": "Fm-3m", "property": "magnetic ground state among collinear orders", "method": {"name": "r²SCAN", "program": "dft", "known_error": "On metals of V to Ni other than oxides and halides in our tests, it told rightly whether a magnet has a net moment or is an antiferromagnet in 82 of 96, made strong magnets' net moments 14% too large on average, and gave moments to 13 of 22 that have no magnetic order. Its competing phases and elements may have used any of our builds. Put on one zero, their energies agreed within 0.13 meV per atom in nine of ten, but about one magnetic run in fifty ended in another state."}, "notes": ["The moments are spins alone, and a site's is that within a sphere whose radius is about 0.4 of its atom's shortest bond.", "r²SCAN puts the magnetic metals Cr, Fe and Co too low in energy beside many of their compounds, so one that has been made can seem unstable, most of all where that element is among its competing phases.", "Plain r²SCAN's moments in the antiferromagnetic metals that we tested were about right where the measured ones are large, but 1 to 2 μB too high where those are about 2 μB or less. Plain r²SCAN also gives moments, small or large, to many metals that have no magnetic order."], "caution": "Some of these results are doubtful; see the notes after them.", "values": {"magnetic_order": "antiferromagnetic", "kind_of_order_is_decided_in_this_method": true, "net_moment_μB_per_formula_unit": 0.0, "site_moments_μB": {"Y": [0.05, -0.05], "Co": [1.57, -1.57]}, "list_of_orders": [{"order": "the ground state's order (spins opposed in half of the Co–Co pairs at 4.81 Å and all at 6.80 Å)", "energy_meV_per_magnetic_atom": -54}, {"order": "spins opposed in 2/3 of the Co–Co pairs at 4.81 Å and 1/3 at 6.80 Å", "energy_meV_per_magnetic_atom": -29}, {"order": "spins opposed in 2/3 of the Co–Co pairs at 4.81 Å and none at 6.80 Å", "energy_meV_per_magnetic_atom": -14.4}, {"order": "parallel spins", "energy_meV_per_magnetic_atom": 0}]}, "structure": {"cell": {"a": 6.804}, "sites": [["Y", "8c", 0.25, 0.25, 0.25], ["Co", "4a", 0, 0, 0], ["Ru", "4b", 0.5, 0.5, 0.5]], "relaxed_in": "r²SCAN", "starting_structure": "a calculated one from the Alexandria database"}, "ground_state": {"method": "r²SCAN", "program": "dft", "energy_above_hull_meV_per_atom": 69}, "notes_on_the_results": {"notes": ["By their coarse meshes of k-points, the list's energies can be several meV off.", "Spins are opposed in half of the Co–Co pairs at 4.81 Å. The spins form alternating (111) layers, 3.9 Å apart.", "This is the lowest state found from five collinear starts. The list's distances and energies, per Co, are from rougher runs with fewer k-points, on the structure relaxed from parallel spins. With the full k-points, and relaxed only where that promised a gain, this state lies 64 meV per Co below parallel spins. Relaxing this order promised next to no gain, so its structure is the one to which the parallel start relaxed. The list leaves out the state without moments, which lies at +222."]}}